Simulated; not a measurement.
{"formula": "Zr2VGe2", "space_group": "P4/mbm", "property": "plasma frequency and Fermi velocity", "method": {"name": "r²SCAN", "program": "The DFT code and BoltzTraP2 26.3.1", "known_error": "In our tests on 28 metals, its plasma frequencies missed the measured ones by 13% in the median and were mostly too high, most of all in the magnets Fe and FeSn, at 1.7 and 2.6 times the measured."}, "notes": ["BoltzTraP2 interpolated the bands from 250 irreducible k-points. The sums over the Fermi surface are at 300 K, without spin–orbit coupling, averaged over magnetic domains. The plasma frequency is Drude's, unscreened. All electrons are taken to have one mean free path λ, which isn't calculated. Correlations that make electrons heavier are left out.", "These are the figures of the magnetic order that is given, and can change much with that order.", "The remaining notes are on the crystal's structure and ground state.", "r²SCAN can give a metal moments that are too large, or that the real one lacks, and can choose the wrong order."], "values": {"plasma_frequency_eV": 1.78, "rms_fermi_velocity_1e5_m_per_s": 1.95, "resistivity_times_mean_free_path_1e-16_ohm_m2": 34.0, "lowest_plasma_frequency_eV": 1.69, "highest_plasma_frequency_eV": 1.82, "resistivity_times_mean_free_path_along_best_axis_1e-16_ohm_m2": 32.9, "resistivity_times_mean_free_path_along_worst_axis_1e-16_ohm_m2": 36.3}, "structure": {"cell": {"a": 6.82, "c": 3.858}, "sites": [["Zr", "4g", 0.1714, 0.6714, 0], ["V", "2b", 0, 0, 0.5], ["Ge", "4h", 0.3664, 0.8664, 0.5]], "relaxed_in": "r²SCAN", "starting_structure": "a calculated one from the Alexandria database"}, "ground_state": {"method": "r²SCAN", "program": "dft", "energy_above_hull_meV_per_atom": 55, "magnetic_order": "antiferromagnetic"}, "notes_on_the_results": {"notes": ["The plasma frequency is 1.82 eV in the ab plane and 1.69 along c, with a root mean square of 1.78. On their own k-mesh, these sums have 0.57 states per eV and atom at the Fermi level.", "The resistivity times λ is 32.9 × 10⁻¹⁶ Ω m² in the ab plane and 36.3 along c, with a harmonic mean of 34.0."]}, "run_times": {"this_property": ["r²SCAN single point with band energies, 5 runs (20 atoms, 256 k-points, spin-polarised): from 38 s (bands at 46 k-points) to 2.2 min (bands at 320 k-points) on 16 vCPUs (AMD EPYC), summing to 7.7 min.", "BoltzTraP2, band interpolation and Boltzmann transport, 3 runs (20 atoms, 16 bands): from 3 s (46 irreducible k-points) to 3 s (250 irreducible k-points) on 4 vCPUs (AMD EPYC), summing to 9 s.", "Together these used 2.1 vCPU-hours."]}}